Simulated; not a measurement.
{"formula": "BaTiO3", "space_group": "P6_3/mmc", "property": "point defect", "of": {"defect": "Ti vacancy", "site": ["Ti", "4f", "1/3", "2/3", 0.6537]}, "method": {"name": "r²SCAN supercell at one k-point, searched from several starting structures in PBEsol, corrected for its size, and set against HSE06's band edges", "program": "VASP 6.6.1, with our DFT code for the band edges and the permittivity, and pydefect 0.10.1 for the correction"}, "notes": ["At a charge of −2 or above, the vacancy's holes can bond the anions around it in many ways. So further starting structures brought those anions together, or moved one towards the empty site. The most promising new structures, if any, were also relaxed in r²SCAN, and count where it finds them clearly lower. A still lower one isn't ruled out.", "The remaining notes are on the crystal's structure and ground state.", "The crystal lies 8 meV per atom above another structure of this formula, a measured one (COD 9016624) in space group R3m.", "A real form can lie above another if it is made at high pressure or temperature. DFT can also misrank two forms, as r²SCAN puts rutile above anatase, and hcp Co above bcc.", "The gap in r²SCAN is typically 20 to 30% too narrow, by our tests."], "caution": "Some of these results are doubtful; see the notes after them.", "values": {"host_band_gap_eV": 3.32, "stable_charges": [2, 1, 0, -4], "transition_levels": [{"charges": "+2/+1", "above_valence_band_eV": 0.36, "below_conduction_band_eV": 2.95}, {"charges": "+1/0", "above_valence_band_eV": 0.79, "below_conduction_band_eV": 2.53}, {"charges": "0/-4", "above_valence_band_eV": 0.97, "below_conduction_band_eV": 2.34}], "formation_energy_with_fermi_level_at_valence_band_top_eV": {"+2": 2.91, "+1": 3.27, "0": 4.06, "-1": 5.21, "-2": 6.11, "-4": 7.96}, "formation_energy_with_fermi_level_in_mid_gap_eV": 1.32, "growth_for_these_energies": {"favours_the_defect": "most", "chemical_potentials_from_elements_at_0_K_eV": {"Ti": -8.77}, "in_equilibrium_with": ["O₂ gas at 1000 K and 1 bar", "solid Ba₄Ti₃O₁₀ from the Materials Project"]}, "opposite_growth": {"chemical_potentials_from_elements_at_0_K_eV": {"Ti": -0.3}, "in_equilibrium_with": ["solid Ba₄Ti₃O₁₀ from the Materials Project", "solid Ti₂O from the Materials Project"], "adds_to_formation_energy_eV": 8.46}, "unpaired_electrons": {"+2": 0, "+1": 1, "0": 0, "-4": 0}}, "structure": {"cell": {"a": 5.727, "c": 13.954}, "sites": [["Ba", "2b", 0, 0, 0.25], ["Ba", "4f", "1/3", "2/3", 0.097], ["Ti", "2a", 0, 0, 0], ["Ti", "4f", "1/3", "2/3", 0.6537], ["O", "6h", 0.5179, 0.0358, 0.25], ["O", "12k", 0.1652, 0.3304, 0.5806]], "relaxed_in": "r²SCAN", "starting_structure": "a measured one from the Crystallography Open Database"}, "ground_state": {"method": "r²SCAN", "program": "our DFT code", "energy_above_hull_meV_per_atom": 8, "magnetic_order": "none"}, "notes_on_the_results": {"notes": ["The perfect crystal gains by a distortion that a defect or a carrier set off in another calculation, so it is probably unstable at 0 K, and these numbers are for the undistorted form.", "Charges from +2 to −4 were calculated, in a supercell of 90 atoms whose images lie 9.9 Å apart. There, at one mean-value k-point, away from Γ, VASP relaxed 44 defect structures with PBEsol, and then, with r²SCAN, the best at each charge that the defect held. A relaxation stops, often at its first step in the second functional, once it is predicted to gain under 4 meV more in the first or 8 meV in the second, and that gain is counted. One that runs out of steps may have up to 50 meV left. The size correction (after Kumagai and Oba) uses a static permittivity taken as 121 to over 200 by axis. In our DFT code's perturbation theory with r²SCAN a polar vibration is imaginary, at 123i cm⁻¹, so the crystal has no static permittivity of its own, and that vibration is taken as real and very soft. Of two sites it is on the one that is lowest at a charge of −4, by 1.14 eV in PBEsol. Its other charges were started only there, and on another site its levels may differ.", "Aligned by the mean electrostatic potential, HSE06's valence-band top lies 0.72 eV below r²SCAN's, and its conduction-band bottom 0.40 eV above r²SCAN's, whose gap is 2.19 eV with the supercell's settings. Unless it is said below, a deep level stays put while those edges move, so its depth changes by that edge's shift.", "The level (0/−4) takes more than one electron at once (negative U), and there the charge −1 lies 0.17 eV higher, −2 lies 0.10 eV higher and −3 lies 0.34 eV higher with its hole self-trapped (and its self-interaction taken out).", "At a charge of −4, its 6 nearest O (at first 1.95 to 2.00 Å away) move about 0.2 Å outwards. At a charge of 0, one O atom nearby moves 1.6 Å towards the site, and then has 2 O at 1.47 Å. At a charge of +1, with one unpaired electron and 71% of the atoms' spin on three O, one O atom nearby moves 1.6 Å towards the site, and then has 2 O at 1.38 Å. At a charge of +2, one O atom nearby moves 1.6 Å, and then has 1 O at 1.36 Å, while one other O atom moves 0.8 Å towards the site, and 4 atoms have between them formed 2 O–O bonds of 1.36 Å.", "At a charge of −2 it or the atoms near it can rearrange, but the best such structure that was found misses being stable by 0.10 eV where it comes nearest: its 6 nearest O (at first 1.95 to 2.00 Å away) move by up to 0.3 Å outwards and 0.2 Å inwards, and two O have formed a bond of 1.50 Å.", "At a charge of 0 the defect can capture an electron from the conduction-band bottom, which frees 2.17 eV. Its luminescence isn't settled, since with the atoms held the charge of −1 didn't stay on the defect, so these numbers are only for information. The atoms then rearrange, by 11.9 amu^½ Å in mass-weighted distance, and give 2.33 eV to phonons, which is more than that, so it gives off no light. Of that relaxation, 0.13 eV is the correction for the cell's size, mostly for the ions' polarisation beyond it. The motion and its forces are only those within the cell. An atom moves by 1.5 Å or more, so that distance is too long if a like site lies nearer. By the forces that set off that motion, the phonons' mean energy is 12 meV, and so the Huang–Rhys factor is 196. The two states' parabolas cross 0.00 eV up, which is the classical barrier to capture without light. Any error in HSE06's gap passes into these energies. This capture is at the level (0/−1), 1.14 eV above the valence-band top and 2.17 eV below the conduction-band bottom. That isn't among the levels above, since the state at a charge of −1 misses being stable by 0.17 eV where it comes nearest. In that state, with one unpaired electron and 79% of the atoms' spin on two O, its 6 nearest O (at first 1.95 to 2.00 Å away) move by up to 0.3 Å outwards and 0.4 Å inwards, and two O have formed a bond of 1.35 Å.", "With the Fermi level at the valence-band top, the formation energy is 7.33 eV at a charge of −3. By these runs that charge is never stable.", "O₂ is taken as no richer than at 1000 K and 1 bar, and all else is at 0 K. With the Fermi level less than 1.33 eV below the conduction-band bottom its energy is below zero, so it would form until it had pushed the Fermi level back.", "The level (+2/+1) lies inside r²SCAN's own valence band, and would leave the gap if it moved with that edge to HSE06's. By this method, the last hole at a charge of +2 is bound hardly more deeply, if at all, than one that traps itself in the perfect crystal, which gains 0.63 eV with its self-interaction avoided. So it may belong or pass to the host, and that charge may not be stable. Only the nearest neighbours are listed, so longer bonds may be left out. In such a compound of Ti, HSE06's gap may be too wide as well as too narrow, and the levels' depths err with it. The edges' error also passes into the formation energies of charged states, and of those with a shallow or localised carrier."], "on_the_method": {"known_error": "This sort of defect wasn't checked systematically, but donors' levels deeper than 0.1 eV were 0.4 eV from measured ones on average, and anion vacancies' 0.6 eV; formation energies were 0.5 eV off for Schottky and Frenkel pairs, nearly all in halides, and a like calculation of neutral oxygen vacancies was 0.8 eV off."}}, "run_times": {"this_property": ["Our DFT code, r²SCAN single point (30 atoms, 32 k-points): 21 s on 4 vCPUs (Intel Xeon Platinum 8488C).", "Our DFT code, HSE06 single point (30 atoms, 32 k-points): 66 s on 16 vCPUs (AMD EPYC).", "Our DFT code, r²SCAN single point with band energies (30 atoms, 75 k-points, bands at 4 k-points): 23 s on 4 vCPUs (Intel Xeon 6975P-C).", "Our DFT code, r²SCAN DFPT Γ-point phonons, permittivity and Born charges with their ground state (30 atoms, 50 k-points, further k-points of its own for the field's response): 1.8 min on 16 vCPUs (AMD EPYC).", "pydefect, finite-size charge corrections, 43 runs: 2 to 6 s each on 4 vCPUs, summing to 2.1 min.", "Its runs, timed or not, include those on the perfect crystal, and any on an element, but not those behind its hull of competing phases."]}}